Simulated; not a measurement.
{"formula": "SrYAl3O7", "space_group": "Cmm2", "property": "orbital make-up of the electronic states", "method": {"name": "r²SCAN, with Löwdin's projections of the states", "program": "our DFT code", "known_error": "In our tests on 61 crystals, our DFT code and VASP agreed within 0.05 eV on a centre and 1 point on a share nine times in ten, but another choice of orbitals often changes a share by 10 to 60% of itself, and typically moves a centre by 0.1 eV, or by 0.3 for an early metal's d and 0.7 for a metal's p."}, "notes": ["Our DFT code projects the states on free atoms' orbitals, made orthogonal by Löwdin's method, and our own script averages over energy, so counts and shares are approximate.", "A shell's centre is the mean energy of the middle 80% of its filled states, over all its element's atoms, and its marks are the means around their 10% and 90% points. Its count includes its share of the bonds, so a formally empty shell has one too.", "What a shell has below the lowest energy that is counted, as in the 2s bands of N, O and F, is left out, so its count can be short.", "Energies are from the valence-band top, and states are counted down to −12 eV. A shell may have gaps between its marks, so its centre is a mean and needn't be a level. Weight in a distant band can pull a mark far out, and the centre too.", "The shares of the highest filled and the lowest empty state are means over any states that are degenerate with them. Those within 0.3 eV can differ, since a flatter band nearby can outweigh that state.", "The empty d shell of Sr is projected on for the shares, and not for the counts.", "The d shells of Sr and Y are wide enough to take in part of the neighbours' states, so their weight in the filled states can be too high.", "The remaining notes are on the crystal's structure and ground state.", "The gap in r²SCAN is typically 20 to 30% too narrow, by our tests."], "caution": "Some of these results are doubtful; see the notes after them.", "values": {"filled_shells": {"Y 4d": {"electrons_per_atom": 1.1, "centre_eV": -2.17, "lower_mark_eV": -4.2, "upper_mark_eV": -0.8}, "Al 3p": {"electrons_per_atom": 0.7, "centre_eV": -2.89, "lower_mark_eV": -4.2, "upper_mark_eV": -1.4}, "O 2p": {"electrons_per_atom": 5.2, "centre_eV": -1.83, "lower_mark_eV": -4.0, "upper_mark_eV": -0.4}}, "shares_within_0.3_eV_of_the_valence_band_top_percent": {"O 2p": 94, "Sr 4d": 2, "Al 3p": 1, "Y 4d": 1, "the rest": 2}, "shares_within_0.3_eV_of_the_conduction_band_bottom_percent": {"Y 4d": 12, "O 2p": 8, "Sr 4d": 5, "Al 3p": 2, "the rest": 74}, "shares_of_the_highest_filled_state_percent": {"O 2p": 96, "Y 4d": 1, "Al 3p": 1, "the rest": 2}, "shares_of_the_lowest_empty_state_percent": {"Y 4d": 9, "O 2p": 5, "Sr 4d": 4, "Al 3p": 1, "the rest": 80}}, "structure": {"cell": {"a": 10.906, "b": 11.109, "c": 5.118}, "sites": [["Sr", "4e", 0, 0.1611, 0], ["Y", "4d", 0.3405, 0, 0.0268], ["Al", "4c", 0.25, 0.25, 0.4998], ["Al", "4d", 0.1498, 0, 0.47], ["Al", "4e", 0, 0.3601, 0.5496], ["O", "2a", 0, 0, 0.3583], ["O", "2b", 0, 0.5, 0.7127], ["O", "4d", 0.1628, 0, 0.8054], ["O", "4e", 0, 0.3746, 0.2106], ["O", "8f", 0.1257, 0.2897, 0.6952], ["O", "8f", 0.2203, 0.122, 0.3034]], "relaxed_in": "r²SCAN", "starting_structure": "a calculated one from the Materials Project"}, "ground_state": {"method": "r²SCAN", "program": "our DFT code", "energy_above_hull_meV_per_atom": 18, "magnetic_order": "none"}, "notes_on_the_results": {"notes": ["The rest of the states lies in shells that aren't named, such as most elements' outer s, or in no orbital, as between the atoms. At the conduction-band bottom it is so large that the named shells are a poor description. Most metals' empty p shells aren't projected on, so their neighbours' counts and shares take in part of that weight."]}, "run_times": {"this_property": ["Our DFT code, r²SCAN single point with density of states, 2 runs (24 atoms, 80 k-points, 539-point k-mesh for the density of states): 47 to 51 s each on 16 vCPUs (AMD EPYC).", "Of these, the runs added for the analysis of the shells (methods run: r²SCAN) used 13 vCPU-minutes.", "Of these, the runs added for the analysis of the band edges (methods run: r²SCAN) used 14 vCPU-minutes.", "A calculation may also rest on runs that weren't added for it."]}}